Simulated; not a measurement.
{"formula": "Mg5Pd3", "space_group": "I4/mcm", "property": "Bader charges", "method": {"name": "r²SCAN, with Bader's analysis of the density", "program": "our DFT code", "known_error": "In our tests on over 100 crystals, our DFT code's and VASP's mean charges of an element differed by 0.01 e in the median, and by about 0.3 e at most, in perchlorates, where our DFT code's match a calculation with all the electrons."}, "notes": ["Sites are numbered by element in the order of the structure's list, and are given only where an element's atoms differ by 0.05 e or more.", "A Bader charge is not an oxidation state: in a salt it's usually smaller, and in an alloy it also counts how the atoms share the space.", "Our own script averages the atoms' charges, and gives any maximum of the density on a bond between two like atoms of a non-metal or metalloid to those atoms.", "Electrons between the atoms, as in an electride, count as an atom's unless the density has a maximum there."], "values": {"mean_charges_e": {"Mg": 1.51, "Pd": -2.52}, "charges_of_unlike_sites_e": {"Mg1": 1.45, "Mg2": 1.53, "Pd1": -2.04, "Pd2": -2.76}, "mean_basin_volumes_Å3": {"Mg": 6.6, "Pd": 35.9}}, "structure": {"cell": {"a": 10.264, "c": 5.349}, "sites": [["Mg", "4b", 0, 0.5, 0.25], ["Mg", "16k", 0.0771, 0.2172, 0], ["Pd", "4a", 0, 0, 0.25], ["Pd", "8h", 0.1647, 0.6647, 0]], "relaxed_in": "r²SCAN", "starting_structure": "a calculated one from the Alexandria database"}, "ground_state": {"method": "r²SCAN", "program": "our DFT code", "energy_above_hull_meV_per_atom": 43, "magnetic_order": "none"}, "run_times": {"this_property": ["Our DFT code, r²SCAN single point with Bader charges (16 atoms, 320 k-points): 58 s on 4 vCPUs (Intel Xeon)."]}}